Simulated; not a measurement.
{"formula": "Mo2(PO4)3", "space_group": "P-1", "property": "orbital make-up of the electronic states", "method": {"name": "r²SCAN+U (U = 2.7 eV on Mo), with Löwdin's projections of the states", "program": "our DFT code", "known_error": "In our tests on eleven compounds of Cr to Ni, VASP's U, which acts on other orbitals than our DFT code's, gave the d states 1 to 9 points more of the valence edge, in one made the lowest empty state another band's, and moved the d states' centre up by up to 0.4 eV and the anion's p down by up to 0.6 in the five where those were compared, while another choice of orbitals often changes a share by 10 to 60% of itself."}, "notes": ["Our DFT code projects the states on free atoms' orbitals, made orthogonal by Löwdin's method, and our own script averages over energy, so counts and shares are approximate.", "A shell's centre is the mean energy of the middle 80% of its filled states, over all its element's atoms, and its marks are the means around their 10% and 90% points. Its count includes its share of the bonds, so a formally empty shell has one too.", "What a shell has below the lowest energy that is counted, as in the 2s bands of N, O and F, is left out, so its count can be short.", "Energies are from the valence-band top, and states are counted down to −12 eV. A shell may have gaps between its marks, so its centre is a mean and needn't be a level. Weight in a distant band can pull a mark far out, and the centre too.", "The U lowers the filled states of the shell that it acts on and raises the empty ones, so these figures depend on its size.", "The shares of the highest filled and the lowest empty state are means over any states that are degenerate with them. Those within 0.3 eV can differ, since a flatter band nearby can outweigh that state.", "The rest of the states lies in shells that aren't named, such as most elements' outer s, or in no orbital, as between the atoms. Most metals' empty p shells aren't projected on, so their neighbours' counts and shares take in part of that weight.", "The remaining notes are on the crystal's structure and ground state.", "The gap in r²SCAN+U may be too narrow, but a U on Mo or W can also open a gap in a crystal that is really a metal.", "r²SCAN+U can choose the wrong magnetic order, or give one to a crystal that really has none."], "caution": "The crystal's structure or ground state is in some doubt; see the notes after the results.", "values": {"filled_shells": {"Mo 4d": {"electrons_per_atom": 3.6, "centre_eV": -4.42, "lower_mark_eV": -8.6, "upper_mark_eV": -0.1}, "P 3p": {"electrons_per_atom": 1.0, "centre_eV": -6.28, "lower_mark_eV": -8.0, "upper_mark_eV": -3.1}, "O 2p": {"electrons_per_atom": 5.0, "centre_eV": -4.09, "lower_mark_eV": -7.9, "upper_mark_eV": -1.6}}, "shares_within_0.3_eV_of_the_valence_band_top_percent": {"Mo 4d": 48, "O 2p": 46, "P 3p": 2, "the rest": 4}, "shares_within_0.3_eV_of_the_conduction_band_bottom_percent": {"Mo 4d": 64, "O 2p": 28, "P 3p": 3, "the rest": 5}, "shares_of_the_highest_filled_state_percent": {"Mo 4d": 48, "O 2p": 46, "P 3p": 2, "the rest": 4}, "shares_of_the_lowest_empty_state_percent": {"Mo 4d": 66, "O 2p": 26, "P 3p": 4, "the rest": 5}}, "structure": {"cell": {"a": 8.53, "b": 8.566, "c": 8.849, "alpha": 61.55, "beta": 61.86, "gamma": 60.67}, "sites": [["Mo", "2i", 0.1365, 0.1418, 0.0763], ["Mo", "2i", 0.361, 0.3588, 0.431], ["P", "2i", 0.0346, 0.7492, 0.2507], ["P", "2i", 0.2453, 0.539, 0.7455], ["P", "2i", 0.471, 0.0255, 0.2499], ["O", "2i", 0.0001, 0.1905, 0.9314], ["O", "2i", 0.0813, 0.9071, 0.2379], ["O", "2i", 0.0972, 0.7311, 0.7657], ["O", "2i", 0.1511, 0.2546, 0.5982], ["O", "2i", 0.1893, 0.3806, 0.9137], ["O", "2i", 0.1935, 0.5623, 0.2667], ["O", "2i", 0.248, 0.5297, 0.5759], ["O", "2i", 0.2847, 0.0965, 0.2055], ["O", "2i", 0.3671, 0.9913, 0.925], ["O", "2i", 0.4368, 0.5284, 0.7296], ["O", "2i", 0.462, 0.1771, 0.2999], ["O", "2i", 0.476, 0.8401, 0.401]], "relaxed_in": "r²SCAN+U (U = 2.7 eV on Mo)", "starting_structure": "a calculated one from the Alexandria database"}, "ground_state": {"method": "r²SCAN+U", "program": "our DFT code", "energy_above_hull_meV_per_atom": 14, "magnetic_order": "antiferromagnetic"}, "notes_on_the_results": {"notes": ["The remaining notes are on the crystal's structure and ground state.", "Another structure of this formula, one from the Materials Project in space group P2_1/c, lies 14 meV per atom below the crystal.", "The electrons with a U may settle in several states, and this is the lowest that a search found in this cell."]}, "run_times": {"this_property": ["Our DFT code, r²SCAN+U single point with density of states (34 atoms, 4×4×4 k-mesh, 8×8×8 k-mesh for the density of states, spin-polarised): 10 min on 16 vCPUs (AMD EPYC)."]}}